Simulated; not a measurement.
{"formula": "CuNi2F6", "space_group": "P4_2/mnm", "property": "magnetic ground state among collinear orders", "method": {"name": "r²SCAN+U (U = 3 eV on Cu and 2.4 eV on Ni)", "program": "dft", "known_error": "On oxides and halides with a U in our tests, it told rightly whether a magnet has a net moment or is an antiferromagnet in 158 of 184, missed measured ordered moments by 0.3 μB on average, and gave an order to 10 of 11 that really have none. Its competing phases and elements may have used one too. Put on one zero, their energies agreed within 0.13 meV per atom in nine of ten, but about one magnetic run in fifty ended in another state."}, "notes": ["The moments are spins alone, and a site's is that within a sphere whose radius is about 0.4 of its atom's shortest bond.", "In our tests on five chlorides and bromides, the gap in r²SCAN with a U was up to 1.5 eV too narrow. We have tested no fluoride, whose gap may be several eV too narrow.", "Where Cu is beyond divalent, the gap and the moments can be false: r²SCAN with a U gave both to LaCuO₃, whose films are paramagnetic metals (Wang et al., arXiv:2504.07369, 2025)."], "caution": "Some of these results are doubtful; see the notes after them.", "values": {"magnetic_order": "antiferromagnetic", "kind_of_order_is_decided_in_this_method": true, "net_moment_μB_per_formula_unit": 0.0, "site_moments_μB": {"Cu": [0.82, -0.82], "Ni": [1.74, -1.74]}, "list_of_orders": [{"order": "the ground state's order (spins opposed in none of the Cu–Ni pairs at 3.14 Å, all of the Ni–Ni pairs at 3.61 Å and all of the Cu–Cu pairs at 5.74 Å)", "energy_meV_per_magnetic_atom": -19.6}, {"order": "spins opposed in half of the Cu–Ni pairs at 3.14 Å, all of the Ni–Ni pairs at 3.61 Å and none of the Cu–Cu pairs at 5.74 Å", "energy_meV_per_magnetic_atom": -14.0}, {"order": "spins opposed in half of the Cu–Ni pairs at 3.14 Å, all of the Ni–Ni pairs at 3.61 Å and all of the Cu–Cu pairs at 5.74 Å", "energy_meV_per_magnetic_atom": -14.0}, {"order": "Cu opposed to Ni (spins opposed in all of the Cu–Ni pairs at 3.14 Å, none of the Ni–Ni pairs at 3.61 Å and none of the Cu–Cu pairs at 5.74 Å)", "energy_meV_per_magnetic_atom": -11.7}, {"order": "parallel spins", "energy_meV_per_magnetic_atom": 0}]}, "structure": {"cell": {"a": 4.609, "c": 9.42}, "sites": [["Cu", "2a", 0, 0, 0], ["Ni", "4e", 0, 0, 0.3329], ["F", "4f", 0.2966, 0.2966, 0], ["F", "8j", 0.3014, 0.3014, 0.3294]], "relaxed_in": "r²SCAN+U (U = 3 eV on Cu and 2.4 eV on Ni)", "starting_structure": "a calculated one from the Alexandria database"}, "ground_state": {"method": "r²SCAN+U", "program": "dft", "energy_above_hull_meV_per_atom": 13}, "notes_on_the_results": {"notes": ["By their coarse meshes of k-points, the list's energies can be several meV off.", "Spins are parallel out to 3.15 Å, and opposed in all of the Ni–Ni pairs at 3.61 Å and in all of the Cu–Ni pairs at 3.62 Å. The spins form alternating (100) layers, 2.3 Å apart.", "This is the lowest state found from 22 collinear starts. The list's distances and energies, per Cu or Ni atom, are from rougher runs with fewer k-points, on the structure relaxed from parallel spins. With the two compared states relaxed and with the full k-points, this state lies 20 meV per Cu or Ni atom below parallel spins. The list leaves out further states, from −13.2 up.", "The electrons with a U may settle in several states, and this is the lowest that a search found in this cell."]}}